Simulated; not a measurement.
{"formula": "Sn2SeS", "space_group": "Pmn2_1", "property": "infrared spectrum", "method": {"name": "r²SCAN+rVV10, from the harmonic vibrations at Γ and the Born charges, with the response to a field in r²SCAN", "program": "dft", "known_error": "In our tests of r²SCAN on 200 measured infrared and Raman lines of 41 crystals, half of the frequencies were within 1.6% and nine in ten within 7%, soft ones worst, but no intensity was compared with a measurement."}, "notes": ["By symmetry, the optical modes are 4A2, seen in Raman spectra alone; and 7A1 + 3B1 + 7B2, seen in both Raman and infrared spectra.", "Only a few kinds of bond are examined in naming a mode's motion, so it may also stretch others.", "The lines are at their harmonic, transverse frequencies. Stability away from Γ wasn't calculated. Intensities are areas, averaged over directions and for a mole of the formula as it's written. A relative one has the largest as 100, and is null where symmetry forbids the line. Brackets give the direction of the field that is absorbed. Only the main shares of the kinetic energy are given.", "The values leave out spin–orbit coupling."], "caution": "Some of these results are doubtful; see the notes after them.", "structure": {"cell": {"a": 4.038, "b": 11.342, "c": 4.524}, "sites": [["Sn", "2a", 0, 0.1278, 0], ["Sn", "2a", 0, 0.6364, 0.2549], ["Se", "2a", 0, 0.3952, 0.349], ["S", "2a", 0, 0.9019, 0.8756]], "relaxed_in": "r²SCAN+rVV10", "starting_structure": "a calculated one from the Open Quantum Materials Database"}, "values": {"infrared_active_lines": 17, "strongest_line_cm-1": 171, "its_intensity_km_per_mol": 440, "total_intensity_km_per_mol": 2299, "highest_polar_longitudinal_frequency_cm-1": 295, "lines": [{"frequency_cm-1": 38, "symmetry": "A1 (∥ c)", "relative_intensity": 0, "raman_active": true, "kinetic_energy": "Sn 79%"}, {"frequency_cm-1": 42, "symmetry": "B1 (∥ a)", "relative_intensity": 0, "raman_active": true, "kinetic_energy": "Sn 74%, Se 16%"}, {"frequency_cm-1": 55, "symmetry": "A2", "relative_intensity": null, "raman_active": true, "kinetic_energy": "Sn 82%, Se 17%"}, {"frequency_cm-1": 56, "symmetry": "B2 (∥ b)", "relative_intensity": 0, "raman_active": true, "kinetic_energy": "Sn 75%, Se 15%"}, {"frequency_cm-1": 65, "symmetry": "B2 (∥ b)", "relative_intensity": 1, "raman_active": true, "kinetic_energy": "Sn 75%, Se 23%"}, {"frequency_cm-1": 66, "symmetry": "A2", "relative_intensity": null, "raman_active": true, "kinetic_energy": "Sn 93%"}, {"frequency_cm-1": 75, "symmetry": "A1 (∥ c)", "relative_intensity": 4, "raman_active": true, "kinetic_energy": "Sn 65%, Se 34%"}, {"frequency_cm-1": 88, "symmetry": "B2 (∥ b)", "relative_intensity": 0, "raman_active": true, "kinetic_energy": "Sn 87%"}, {"frequency_cm-1": 96, "symmetry": "A1 (∥ c)", "relative_intensity": 8, "raman_active": true, "kinetic_energy": "Sn 83%, S 16%"}, {"frequency_cm-1": 125, "symmetry": "B1 (∥ a)", "relative_intensity": 92, "raman_active": true, "kinetic_energy": "Se 60%, Sn 39%", "motion": "stretches Sn–Se"}, {"frequency_cm-1": 143, "symmetry": "A2", "relative_intensity": null, "raman_active": true, "kinetic_energy": "Se 80%, Sn 19%", "motion": "stretches Sn–Se"}, {"frequency_cm-1": 145, "symmetry": "B2 (∥ b)", "relative_intensity": 95, "raman_active": true, "kinetic_energy": "Se 57%, Sn 35%", "motion": "stretches Sn–Se"}, {"frequency_cm-1": 148, "symmetry": "A1 (∥ c)", "relative_intensity": 2, "raman_active": true, "kinetic_energy": "Se 73%, Sn 27%", "motion": "stretches Sn–Se"}, {"frequency_cm-1": 150, "symmetry": "A1 (∥ c)", "relative_intensity": 57, "raman_active": true, "kinetic_energy": "Se 58%, Sn 42%", "motion": "stretches Sn–Se"}, {"frequency_cm-1": 165, "symmetry": "B2 (∥ b)", "relative_intensity": 19, "raman_active": true, "kinetic_energy": "Se 69%, Sn 29%", "motion": "stretches Sn–Se"}, {"frequency_cm-1": 171, "symmetry": "B1 (∥ a)", "relative_intensity": 100, "raman_active": true, "kinetic_energy": "S 81%, Sn 18%", "motion": "stretches Sn–S"}, {"frequency_cm-1": 197, "symmetry": "A1 (∥ c)", "relative_intensity": 24, "raman_active": true, "kinetic_energy": "S 70%, Sn 29%", "motion": "stretches Sn–S"}, {"frequency_cm-1": 203, "symmetry": "A2", "relative_intensity": null, "raman_active": true, "kinetic_energy": "S 94%", "motion": "stretches Sn–S"}, {"frequency_cm-1": 225, "symmetry": "B2 (∥ b)", "relative_intensity": 3, "raman_active": true, "kinetic_energy": "S 86%", "motion": "stretches Sn–S"}, {"frequency_cm-1": 233, "symmetry": "A1 (∥ c)", "relative_intensity": 39, "raman_active": true, "kinetic_energy": "S 93%", "motion": "stretches Sn–S"}, {"frequency_cm-1": 263, "symmetry": "B2 (∥ b)", "relative_intensity": 78, "raman_active": true, "kinetic_energy": "S 75%, Sn 19%", "motion": "stretches Sn–S"}]}, "ground_state": {"method": "r²SCAN+rVV10", "program": "dft", "energy_above_hull_meV_per_atom": 5, "magnetic_order": "none"}, "notes_on_the_results": {"notes": ["The second strongest line, at 145 cm⁻¹, is 95% as strong as the strongest, so a small error could make them change places.", "The Born charges, as means over directions and each element's atoms, are 3.52 for Sn, −3.50 for Se and −3.54 for S. A line's dipole needn't follow from the mean Born charges, since their principal values run from 2.72 to 4.15 for Sn, from −3.93 to −2.69 for Se and from −4.45 to −2.45 for S.", "The remaining notes are on the crystal's structure and ground state.", "At its size, the gap in r²SCAN+rVV10 is typically 20 to 40% too narrow, by our tests, and can be under half the real one."]}, "run_times": {"this_property": ["r²SCAN+rVV10 finite-difference Γ-point phonons with their ground state (8 atoms, 100 k-points): 75 s on 16 vCPUs (Intel Xeon).", "r²SCAN DFPT permittivity and Born charges with their ground state (8 atoms, 100 k-points, 440-point k-mesh for the density and further k-points of its own for the field's response): 2.0 min on 16 vCPUs (Intel Xeon).", "Together these used 52 vCPU-minutes."]}}